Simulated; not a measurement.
{"formula": "Mn2Pd9Bi", "space_group": "P4/mmm", "property": "plasma frequency and Fermi velocity", "method": {"name": "r²SCAN", "program": "The DFT code and BoltzTraP2 26.3.1", "known_error": "In our tests on 28 metals, its plasma frequencies missed the measured ones by 13% in the median and were mostly too high, most of all in the magnets Fe and FeSn, at 1.7 and 2.6 times the measured."}, "notes": ["BoltzTraP2 interpolated the bands from 702 irreducible k-points. The sums over the Fermi surface are at 300 K, without spin–orbit coupling. The plasma frequency is Drude's, unscreened. All electrons are taken to have one mean free path λ, which isn't calculated. Correlations that make electrons heavier are left out.", "These are the figures of the magnetic order that is given, and can change much with that order.", "The remaining notes are on the crystal's structure and ground state.", "r²SCAN can give a metal moments that are too large, or that the real one lacks, and can choose the wrong order."], "caution": "The crystal's structure or ground state is in some doubt; see the notes after the results.", "values": {"plasma_frequency_eV": 3.55, "rms_fermi_velocity_1e5_m_per_s": 3.53, "resistivity_times_mean_free_path_1e-16_ohm_m2": 16.4, "lowest_plasma_frequency_eV": 3.4, "highest_plasma_frequency_eV": 3.62, "resistivity_times_mean_free_path_along_best_axis_1e-16_ohm_m2": 15.7, "resistivity_times_mean_free_path_along_worst_axis_1e-16_ohm_m2": 18.1, "spin_polarisation_of_current_percent": 20}, "structure": {"cell": {"a": 3.981, "c": 11.837}, "sites": [["Mn", "2g", 0, 0, 0.3416], ["Pd", "1c", 0.5, 0.5, 0], ["Pd", "2e", 0, 0.5, 0.5], ["Pd", "2h", 0.5, 0.5, 0.3385], ["Pd", "4i", 0, 0.5, 0.1784], ["Bi", "1a", 0, 0, 0]], "relaxed_in": "r²SCAN", "starting_structure": "a calculated one from the Alexandria database"}, "ground_state": {"method": "r²SCAN", "program": "dft", "energy_above_hull_meV_per_atom": 6, "magnetic_order": "ferromagnetic", "kind_of_order_is_decided_in_this_method": false}, "notes_on_the_results": {"notes": ["The plasma frequency is 3.62 eV in the ab plane and 3.40 along c, with a root mean square of 3.55.", "The resistivity times λ is 15.7 × 10⁻¹⁶ Ω m² in the ab plane and 18.1 along c, with a harmonic mean of 16.4.", "The mean plasma frequency is 2.74 eV for the majority spin and 2.25 eV for the minority spin, which add in squares. In these sums the two spins have 0.24 and 0.37 states per eV and atom, with root-mean-square velocities of 4.35 and 2.87 × 10⁵ m/s. With one relaxation time, the current's spin polarisation is 20%, in favour of the majority spin.", "The remaining notes are on the crystal's structure and ground state.", "The magnetic order is undecided, since the lowest states are too close to rank with confidence."]}, "run_times": {"this_property": ["r²SCAN single point with band energies, 8 runs (12 atoms, 648 k-points, spin-polarised): from 27 s (bands at 50 k-points) to 62 s (bands at 320 k-points) on 16 vCPUs (AMD EPYC), summing to 6.0 min.", "BoltzTraP2, band interpolation and Boltzmann transport, 4 runs (12 atoms, 18 bands): from 14 s (50 irreducible k-points) to 30 s (702 irreducible k-points) on 4 vCPUs (AMD EPYC), summing to 77 s.", "Together these used 1.7 vCPU-hours."]}}